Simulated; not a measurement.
{"material": "amorphous Ge₃₅As₂₆Se₃₉", "family": "infrared chalcogenide glasses", "design": {"base": "As", "second": "Se", "second_percent": 39, "third": "Ge", "third_percent": 35, "fourth": null, "fourth_percent": 0}, "nominal_atomic_percent": {"As": 26.0, "Ge": 35.0, "Se": 39.0}, "method": "One cell of this glass, which learned potentials quenched from the melt and DFT then relaxed. One cell's values scatter about the glass's. The melts were cooled under a load, which was chosen to bring six trial glasses near their measured densities. So fast a quench leaves more disorder than a real glass has, and the composition may really crystallise or unmix. VASP then calculated the cells in r²SCAN+rVV10 at one k-point, without spin. A cell counts as relaxed if no force is over 0.15 eV/Å. A learned potential proposes how the ions follow a strain or a field, and directions in which it slides are pinned. That can leave one cell's modulus a fifth too high. The moduli are Voigt's averages, an upper bound. Neighbours are counted within 0.4 Å of the sum of their covalent radii but not across four-membered rings, and their means are over the atoms. The mean bond length averages each kind of bond's median. The formation energy is from the elements' crystals and molecules, whose runs had their own cutoff and k-meshes, with no correction. The electrons' responses are plain r²SCAN's. The spectrum is of independent electrons on a finer mesh, with the empty bands raised by HSE06's shift. Tauc's line is fitted where α is 100,000 to 400,000 per cm. The index is at 1550 nm, from that spectrum alone. The index leaves out the defects' absorption, below the Tauc gap or under 0.25 eV in r²SCAN. A nearly gapless cell's index can be a fifth from the others'.", "check_against_measurements": {"summary": "Against measurements on chalcogenide films and glasses, this method's mean error, and its root-mean-square error in a change, were: density 3% low and 4% (32 cases, and 1 with no value); Young's modulus 14% low and 20% (32 cases); index 7% high and 11% (18 cases); dielectric constant κ 4% high and 24% (8 cases, and 2 with no value); Tauc gap 22% low and 29% (27 cases). Over amorphous materials of all sorts, they were 1% high and 2% for 50 bond lengths, and 1% high and 13% for 53 coordination numbers. Between like materials the Tauc gap did no better than predicting no change. There were too few cases to judge dielectric constant κ. No formation energy or thermal conductivity was compared.", "properties": {"density": {"bar": "met", "least_change_taken_as_resolved": "10%"}, "Young's modulus": {"bar": "missed, with an error in a change of 20%, against a bar of 13% and 44% for predicting no change", "least_change_taken_as_resolved": "22%"}, "refractive index": {"bar": "missed, with an error in a change of 11%, against a bar of 3.5% and 22% for predicting no change", "least_change_taken_as_resolved": "13%"}, "mean bond length": {"bar": "missed, with an error in a change of 2.7% among films, against a bar of 2% and 22% for predicting no change", "least_change_taken_as_resolved": "4%"}, "mean coordination number": {"bar": "missed, with an error in a change of 13% (15% among films), against a bar of 10% and 69% for predicting no change", "least_change_taken_as_resolved": "17%"}}, "failed": {"Tauc gap, between like materials": "an error in a change of 29%, against a bar of 9% and 24% for predicting no change"}}, "atoms_in_the_cell": {"As": 26, "Ge": 35, "Se": 39}, "density_g_per_cm3": 4.637, "youngs_modulus_gpa": 28.246, "mean_coordination": 2.94, "mean_bond_length_angstrom": 2.438, "formation_energy_ev_per_atom": -0.067, "static_dielectric_constant": 13.225, "refractive_index": 3.273, "tauc_gap_ev": 1.09, "bulk_modulus_gpa": 21.107, "shear_modulus_gpa": 11.06, "electronic_dielectric_constant": 9.57, "hse06_gap_between_levels_at_gamma_ev": 0.93, "failures": [], "structure_from_the_learned_potential": {"cubic_cell_side_angstrom": 13.958, "positions_angstrom": {"As": [[3.074, 1.009, 0.135], [11.708, 10.889, 11.195], [5.036, 7.616, 12.889], [1.72, 4.748, 5.058], [5.077, 6.521, 5.504], [7.592, 13.687, 6.708], [7.43, 6.999, 6.176], [9.587, 12.248, 6.853], [3.952, 7.179, 7.645], [5.535, 9.464, 3.595], [5.428, 12.888, 9.332], [6.458, 11.129, 10.77], [5.222, 5.201, 12.379], [10.535, 0.641, 3.859], [3.29, 13.896, 11.876], [5.641, 12.211, 6.953], [2.79, 5.005, 1.336], [7.597, 0.095, 9.186], [4.608, 0.049, 3.985], [13.786, 11.447, 12.597], [5.494, 4.277, 6.489], [5.959, 7.267, 2.562], [7.339, 9.374, 5.323], [12.477, 13.636, 5.09], [4.495, 5.042, 8.734], [8.481, 5.754, 4.363]], "Ge": [[3.529, 13.265, 1.816], [12.061, 0.755, 11.166], [6.606, 10.116, 7.624], [1.411, 5.35, 13.345], [7.24, 4.518, 13.62], [1.731, 6.527, 6.819], [0.602, 13.943, 3.776], [11.108, 9.344, 4.351], [5.3, 2.016, 13.314], [7.309, 3.444, 4.724], [10.329, 3.664, 9.229], [1.47, 12.431, 11.021], [9.642, 12.507, 2.835], [3.913, 7.156, 1.135], [5.434, 9.029, 9.743], [2.552, 13.84, 5.303], [2.654, 3.856, 10.681], [9.325, 10.934, 4.785], [11.813, 1.432, 1.926], [6.386, 5.643, 10.244], [10.784, 2.605, 12.536], [13.404, 8.569, 6.981], [13.658, 3.308, 4.794], [1.064, 11.689, 8.054], [6.592, 10.915, 1.869], [5.096, 12.33, 12.445], [7.957, 3.752, 9.941], [13.079, 8.491, 13.554], [0.942, 6.472, 2.56], [13.416, 2.91, 10.814], [10.194, 4.618, 5.706], [3.459, 3.133, 5.679], [7.009, 7.793, 0.387], [10.951, 11.967, 0.729], [12.017, 9.808, 1.424]], "Se": [[1.187, 8.37, 5.382], [1.431, 12.244, 2.318], [2.171, 11.587, 5.966], [0.829, 3.091, 12.806], [10.906, 3.351, 0.853], [12.876, 10.711, 7.801], [8.882, 10.536, 8.346], [13.244, 6.22, 0.231], [7.383, 13.104, 2.318], [3.025, 1.324, 7.136], [12.66, 13.662, 0.579], [0.8, 3.606, 9.024], [11.303, 7.852, 6.159], [2.448, 10.669, 9.683], [4.446, 11.238, 0.693], [11.309, 5.196, 7.74], [9.081, 2.63, 6.255], [6.568, 3.068, 1.361], [6.7, 13.958, 12.897], [7.517, 7.683, 10.158], [11.52, 4.591, 11.202], [2.217, 8.544, 2.005], [0.185, 7.004, 8.579], [8.328, 2.805, 12.15], [10.047, 12.081, 12.481], [11.365, 8.606, 11.906], [11.891, 4.632, 3.989], [2.131, 6.275, 11.318], [8.796, 6.264, 13.954], [6.439, 2.218, 9.022], [13.062, 10.45, 3.499], [10.814, 1.348, 9.118], [7.958, 9.969, 0.205], [13.026, 1.627, 6.369], [10.502, 8.208, 2.35], [1.019, 9.39, 12.508], [0.192, 2.139, 2.649], [3.936, 2.319, 3.469], [0.572, 13.717, 9.195]]}}, "structure_relaxed_by_dft": {"cubic_cell_side_angstrom": 13.943, "positions_angstrom": {"As": [[3.088, 1.048, 0.08], [11.604, 10.972, 11.196], [4.982, 7.57, 12.857], [1.826, 4.763, 5.045], [5.223, 6.452, 5.543], [7.768, 13.647, 6.799], [7.575, 7.065, 6.171], [9.642, 12.08, 6.985], [4.045, 6.923, 7.76], [5.545, 9.437, 3.534], [5.428, 12.868, 9.315], [6.446, 11.06, 10.704], [5.144, 5.131, 12.476], [10.532, 0.677, 3.95], [3.269, 13.926, 11.821], [5.704, 12.309, 6.901], [2.747, 4.95, 1.371], [7.629, 0.051, 9.298], [4.606, 0.087, 3.902], [13.72, 11.518, 12.55], [5.875, 4.184, 6.134], [5.984, 7.245, 2.538], [7.328, 9.381, 5.27], [12.501, 13.639, 5.118], [4.313, 4.729, 8.774], [8.638, 5.881, 4.323]], "Ge": [[3.518, 13.268, 1.756], [12.065, 0.725, 11.076], [6.479, 10.114, 7.536], [1.257, 5.278, 13.416], [7.222, 4.454, 13.582], [1.821, 6.516, 6.852], [0.648, 0.028, 3.792], [11.127, 9.298, 4.35], [5.314, 2.003, 13.171], [7.538, 3.469, 4.338], [10.244, 3.663, 9.184], [1.461, 12.479, 10.997], [9.609, 12.515, 2.918], [3.879, 7.11, 1.142], [5.258, 8.997, 9.663], [2.607, 13.881, 5.312], [2.755, 4.029, 10.666], [9.365, 10.885, 4.839], [11.787, 1.493, 1.994], [6.123, 5.477, 10.25], [10.75, 2.527, 12.558], [13.457, 8.576, 6.998], [13.739, 3.338, 4.812], [1.09, 11.708, 8.048], [6.572, 10.902, 1.816], [5.07, 12.295, 12.358], [7.875, 3.751, 9.905], [13.054, 8.519, 13.544], [0.965, 6.422, 2.632], [13.378, 2.925, 10.864], [10.249, 4.664, 5.745], [3.704, 3.209, 5.537], [6.979, 7.772, 0.342], [10.865, 11.977, 0.779], [11.978, 9.826, 1.404]], "Se": [[1.259, 8.389, 5.426], [1.384, 12.3, 2.264], [2.208, 11.627, 5.968], [0.499, 3.034, 13.008], [10.708, 3.302, 0.905], [12.889, 10.724, 7.775], [8.728, 10.378, 8.387], [13.105, 6.256, 0.309], [7.349, 13.091, 2.357], [3.164, 1.431, 7.06], [12.535, 13.709, 0.569], [0.828, 3.584, 9.101], [11.321, 7.876, 6.214], [2.463, 10.693, 9.699], [4.411, 11.221, 0.671], [11.324, 5.243, 7.798], [9.111, 2.711, 6.304], [6.471, 2.987, 1.297], [6.726, 13.889, 12.81], [7.254, 7.512, 9.96], [11.441, 4.533, 11.213], [2.207, 8.506, 2.066], [0.261, 7.038, 8.609], [8.299, 2.756, 12.105], [9.937, 12.148, 12.513], [11.295, 8.68, 11.901], [11.967, 4.66, 4.021], [1.998, 6.324, 11.479], [8.766, 6.212, 13.909], [6.463, 2.126, 8.95], [13.028, 10.466, 3.5], [10.738, 1.322, 9.1], [7.955, 9.94, 0.163], [13.122, 1.65, 6.396], [10.49, 8.184, 2.356], [0.977, 9.439, 12.45], [0.203, 2.164, 2.649], [3.783, 2.285, 3.3], [0.636, 13.772, 9.118]]}}, "run_times": ["melt and quench on a learned NEP in LAMMPS, and an anneal on PET-MAD-S 1.6, 6 runs (100 atoms): 721 to 1,103 s each on 4 vCPUs (AMD EPYC, Intel Xeon).", "r²SCAN+rVV10 relaxation in VASP, 6 runs (100 atoms): 539 to 830 s each on 16 vCPUs (AMD EPYC, Intel Xeon).", "r²SCAN response to a field in VASP, 3 runs (100 atoms): 1,935 to 3,239 s each on 16 vCPUs (AMD EPYC).", "r²SCAN+rVV10 force constants in VASP, 3 runs (100 atoms): 618 to 2,785 s each on 16 vCPUs (AMD EPYC).", "r²SCAN+rVV10 elastic constants in VASP, 6 runs (100 atoms): 888 to 2,106 s each on 16 vCPUs (AMD EPYC).", "HSE06 levels in VASP, 4 runs (100 atoms): 135 to 252 s each on 16 vCPUs (AMD EPYC, Intel Xeon).", "r²SCAN optical spectrum in VASP, 4 runs (100 atoms): 431 to 791 s each on 16 vCPUs (AMD EPYC).", "r²SCAN response to a field in VASP, with no result: 117 s on 16 vCPUs (AMD EPYC)."]}